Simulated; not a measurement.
{"formula": "RbGeIO6", "space_group": "P312", "property": "band gap under pressure", "method": {"name": "r²SCAN, from cells of slightly less and more volume with the shape and atoms relaxed, at 0 K", "program": "dft", "known_error": "In our tests of r²SCAN on nine mostly stiff crystals without moments, the gap's dE/d ln V was on average 1.0 eV from the measured one and its dE/dP 7 meV per GPa, though a soft crystal's error per GPa can be many times that."}, "notes": ["The slopes leave out spin–orbit coupling, which can change them.", "The remaining notes are on the crystal's structure and ground state.", "The gap in r²SCAN is typically 20 to 30% too narrow, by our tests."], "structure": {"cell": {"a": 5.035, "c": 6.434}, "sites": [["Rb", "1a", 0, 0, 0], ["Ge", "1d", "1/3", "2/3", 0.5], ["I", "1f", "2/3", "1/3", 0.5], ["O", "6l", 0.3835, 0.002, 0.6663]], "relaxed_in": "r²SCAN", "starting_structure": "a calculated one from the Materials Project"}, "values": {"gap_slope_with_pressure_meV_per_GPa": 64.3, "gap_slope_with_log_volume_eV": -3.21, "least_direct_gap_slope_with_log_volume_eV": -3.2, "hydrostatic_bulk_modulus_GPa": 49.9}, "ground_state": {"method": "r²SCAN", "program": "dft", "energy_above_hull_meV_per_atom": 19, "band_gap_eV": 3.45, "band_gap_with_spin_orbit_eV": 3.45, "magnetic_order": "none"}, "notes_on_the_results": {"notes": ["With 2% less and more volume (steps of 0.02 in ln V), and the shape and atoms relaxed, the pressure changes by +1.05 and −0.94 GPa, which is a bulk modulus of 49.9 GPa. Each 1% of volume changes a by 0.13% and c by 0.73%.", "The r²SCAN gap changes by +64 meV when squeezed and by −64 meV when stretched, so dE/d ln V is −3.21 eV and dE/dP is 64.3 meV per GPa.", "The least direct gap changes by +64 meV when squeezed and by −64 meV when stretched, so its dE/d ln V is −3.20 eV and its dE/dP is 64.1 meV per GPa."]}, "run_times": {"this_property": ["r²SCAN relaxation in a fixed cell, 5 runs (9 atoms, 294 k-points): from 7 s (1 step) to 14 s (4 steps) on 16 vCPUs (AMD EPYC), summing to 49 s.", "r²SCAN single point with band energies, 3 runs (9 atoms, 81 k-points, bands at 40 k-points): 13 to 14 s each on 4 vCPUs (AMD EPYC), summing to 40 s.", "Together these used 16 vCPU-minutes."]}}